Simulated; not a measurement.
{"formula": "ZrFeP", "space_group": "Pnma", "property": "core-level shift in X-ray photoemission", "of": {"line": "Zr 3d", "reference": "zirconium, in space group 194"}, "method": {"name": "r²SCAN without spin–orbit coupling, with a core electron lifted to the Fermi level on one atom in a supercell of 48 atoms, and the valence electrons relaxed (ΔSCF). Our own script subtracts the reference crystal's result", "program": "VASP 6.6.1", "known_error": "Our only tests on magnets were ten lines of Fe, Co, Ni, NiO, Co₃Sn₂S₂, CuBi₂O₄ and VN (to which r²SCAN gives moments), of which divalent Cu's lay 1.5 eV below the measured one, and the others from 0.7 below to 0.4 above, while in ionic oxides without moments most lines were about 1 eV too high."}, "notes": ["A positive shift is a higher binding energy than the reference's. The initial-state part is from the level's depth in the ground state, and the screening part is positive where the hole is screened less well than in the reference. Satellites, vibrations and surfaces are left out.", "The level's depth is from the crystal's own cell, and the screening part from two runs of the supercell with the same settings, with the hole and without. There the hole's atom is a species of its own, and the others may have softer PAW files.", "The reference was calculated at its measured structure.", "The remaining notes are on the crystal's structure and ground state.", "r²SCAN puts the magnetic metals Cr, Fe and Co too low in energy beside many of their compounds, so one that has been made can seem unstable, most of all where that element is among its competing phases.", "r²SCAN can give a metal moments that are too large, or that the real one lacks, and can choose the wrong order."], "structure": {"cell": {"a": 6.412, "b": 3.598, "c": 7.571}, "sites": [["Zr", "4c", 0.0304, 0.25, 0.173], ["Fe", "4c", 0.1326, 0.25, 0.5625], ["P", "4c", 0.2699, 0.25, 0.8754]], "relaxed_in": "r²SCAN", "starting_structure": "a calculated one from the Materials Project"}, "values": {"binding_energy_from_the_fermi_level_eV": 179.0, "binding_energy_shift_eV": 0.2, "initial_state_part_eV": 0.02, "screening_part_eV": 0.18, "counted_from": "the Fermi level", "reference_counted_from": "the Fermi level"}, "ground_state": {"method": "r²SCAN", "program": "our DFT code", "energy_above_hull_meV_per_atom": 22, "magnetic_order": "antiferromagnetic"}, "notes_on_the_results": {"notes": ["The spins were started in the crystal's antiferromagnetic order. The reference, zirconium, is calculated with no moments allowed, so any shift includes what the moments themselves do."]}, "run_times": {"this_property": ["VASP, r²SCAN ground state with its core levels, 2 runs: 45 s (2 atoms, 5,733 k-points) and 15 min (12 atoms, 500 k-points, spin-polarised) on 16 vCPUs (AMD EPYC).", "VASP, r²SCAN ΔSCF core-level binding energy from a ground state and a core-hole run, 2 runs: 9.2 min (36 atoms, 48 k-points) and 39 min (48 atoms, 45 k-points, spin-polarised) on 16 vCPUs (AMD EPYC).", "Together these used 17 vCPU-hours.", "Its runs, timed or not, include those on its reference."]}}